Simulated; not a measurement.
{"series": "Ions by the loss of I from NbIₙ, in the gas", "what_changes": "the number of I ligands, n", "about": "These values are gathered from the members' own records, and the series may have further members that aren't given here. A pair of members is compared in the methods that have both. The methods disagree on it if two put it in opposite orders, each by more than any stated margin, and it's otherwise too close to tell if one is within that margin. Signs are counted likewise. A percentage is null where the mean size is within the margin. Agreement between methods doesn't show that they're right.", "quantities": [{"quantity": "the threshold at 0 K of dissociative attachment, with the electron on what is lost, in eV", "methods_and_checks": ["A threshold is the least energy that an electron has to bring for the parts at rest, with no barrier or resonance calculated, and a negative one means that the step gives out energy. Single points in PySCF, in a triple-zeta basis with diffuse functions (quadruple zeta for CCSD(T)), on ωB97X-D3(BJ) structures, with a shared spin–orbit shift and, unless the value is vertical, zero-point energy. A member may never have been made. Each ion has the lowest form that any start reached. Other isomers weren't searched for, and may lie lower. Thresholds of attachment aren't checked against measurements."], "members": [{"member": "e⁻ + NbI → Nb + I⁻", "ωB97M-V": 0.18, "PBE0-D3(BJ)": 0.2, "r²SCAN-D4": 0.17, "B2GP-PLYP-D3(BJ)": 0.44, "CCSD(T)": 0.22}, {"member": "e⁻ + NbI2 → NbI + I⁻", "ωB97M-V": 0.45, "PBE0-D3(BJ)": 0.51, "r²SCAN-D4": 0.47, "B2GP-PLYP-D3(BJ)": 0.74, "CCSD(T)": 0.66}, {"member": "e⁻ + NbI3 → NbI2 + I⁻", "ωB97M-V": -0.1, "PBE0-D3(BJ)": 0.0, "r²SCAN-D4": 0.02, "B2GP-PLYP-D3(BJ)": 0.17, "CCSD(T)": -0.05}, {"member": "e⁻ + NbI4 → NbI3 + I⁻", "ωB97M-V": -0.34, "PBE0-D3(BJ)": -0.11, "r²SCAN-D4": -0.11, "B2GP-PLYP-D3(BJ)": 0.22, "CCSD(T)": -0.16}, {"member": "e⁻ + NbI5 → NbI4 + I⁻", "ωB97M-V": -1.89, "PBE0-D3(BJ)": -1.54, "r²SCAN-D4": -1.55, "B2GP-PLYP-D3(BJ)": -1.17, "CCSD(T)": -1.65}], "agreement": {"margin": 0.05, "all methods": {"on_each_member's_sign": {"agree": 3, "disagree": 2}, "on_each_pair's_order": {"agree": 9, "disagree": 0, "too_close_to_tell": 1}}, "PBE0-D3(BJ) against ωB97M-V": {"on_each_member's_sign": {"agree": 4, "disagree": 0, "too_close_to_tell": 1}, "on_each_pair's_order": {"agree": 10, "disagree": 0}, "mean_difference": 0.152, "mean_absolute_difference_as_percent_of_the_mean_size": 25.7, "mean_absolute_difference_in_changes_between_members_as_percent_of_their_mean_size": 16.0}, "r²SCAN-D4 against ωB97M-V": {"on_each_member's_sign": {"agree": 4, "disagree": 0, "too_close_to_tell": 1}, "on_each_pair's_order": {"agree": 10, "disagree": 0}, "mean_difference": 0.14, "mean_absolute_difference_as_percent_of_the_mean_size": 24.3, "mean_absolute_difference_in_changes_between_members_as_percent_of_their_mean_size": 17.5}, "B2GP-PLYP-D3(BJ) against ωB97M-V": {"on_each_member's_sign": {"agree": 3, "disagree": 2}, "on_each_pair's_order": {"agree": 9, "disagree": 0, "too_close_to_tell": 1}, "mean_difference": 0.42, "mean_absolute_difference_as_percent_of_the_mean_size": 70.9, "mean_absolute_difference_in_changes_between_members_as_percent_of_their_mean_size": 23.3}, "CCSD(T) against ωB97M-V": {"on_each_member's_sign": {"agree": 4, "disagree": 0, "too_close_to_tell": 1}, "on_each_pair's_order": {"agree": 10, "disagree": 0}, "mean_difference": 0.144, "mean_absolute_difference_as_percent_of_the_mean_size": 24.3, "mean_absolute_difference_in_changes_between_members_as_percent_of_their_mean_size": 10.8}}}, {"quantity": "the threshold at 0 K of dissociative ionisation, in eV", "methods_and_checks": ["A threshold is the least energy that an electron has to bring for the parts at rest, with no barrier or resonance calculated, and a negative one means that the step gives out energy. Single points in PySCF, in a triple-zeta basis with diffuse functions (quadruple zeta for CCSD(T)), on ωB97X-D3(BJ) structures, with a shared spin–orbit shift and, unless the value is vertical, zero-point energy. A member may never have been made. Each ion has the lowest form that any start reached. Other isomers weren't searched for, and may lie lower. The check that follows covers only the members that are marked as within it. On 16 measured thresholds of dissociative ionisation (of halomethanes, three hydrides and three carbonyls), ωB97M-V is off by a mean of 0.25 eV (2.1%), which passes the limit of 3% that was set beforehand, as do its trends."], "members": [{"member": "e⁻ + NbI → Nb⁺ + I + 2 e⁻", "note": "The spin–orbit shift, which is only rough for a transition metal's ions, is 0.25 eV for this value. One determinant may give only part of the spin–orbit lowering of the free Nb⁺, so thresholds that produce it may be too high.", "ωB97M-V": 9.69, "PBE0-D3(BJ)": 10.05, "r²SCAN-D4": 10.24, "B2GP-PLYP-D3(BJ)": 10.02, "CCSD(T)": 9.92}, {"member": "e⁻ + NbI2 → NbI⁺ + I + 2 e⁻", "note": "The spin–orbit shift, which is only rough for a transition metal's ions, is 0.31 eV for this value.", "ωB97M-V": 10.44, "PBE0-D3(BJ)": 10.56, "r²SCAN-D4": 10.57, "B2GP-PLYP-D3(BJ)": 10.59, "CCSD(T)": 10.56}, {"member": "e⁻ + NbI3 → NbI2⁺ + I + 2 e⁻", "note": "The spin–orbit shift, which is only rough for a transition metal's ions, is 0.32 eV for this value.", "ωB97M-V": 10.56, "PBE0-D3(BJ)": 10.6, "r²SCAN-D4": 10.57, "B2GP-PLYP-D3(BJ)": 10.58, "CCSD(T)": 10.55}, {"member": "e⁻ + NbI4 → NbI3⁺ + I + 2 e⁻", "note": "The spin–orbit shift, which is only rough for a transition metal's ions, is 0.32 eV for this value.", "ωB97M-V": 10.25, "PBE0-D3(BJ)": 10.3, "r²SCAN-D4": 10.2, "B2GP-PLYP-D3(BJ)": 10.28, "CCSD(T)": 10.11}, {"member": "e⁻ + NbI5 → NbI4⁺ + I + 2 e⁻", "ωB97M-V": 8.44, "PBE0-D3(BJ)": 8.57, "r²SCAN-D4": 8.45, "B2GP-PLYP-D3(BJ)": 8.5, "CCSD(T)": 8.33}], "agreement": {"margin": 0.05, "all methods": {"on_each_member's_sign": {"agree": 5, "disagree": 0}, "on_each_pair's_order": {"agree": 8, "disagree": 0, "too_close_to_tell": 2}}, "PBE0-D3(BJ) against ωB97M-V": {"on_each_member's_sign": {"agree": 5, "disagree": 0}, "on_each_pair's_order": {"agree": 9, "disagree": 0, "too_close_to_tell": 1}, "mean_difference": 0.14, "mean_absolute_difference_as_percent_of_the_mean_size": 1.4, "mean_absolute_difference_in_changes_between_members_as_percent_of_their_mean_size": 14.4}, "r²SCAN-D4 against ωB97M-V": {"on_each_member's_sign": {"agree": 5, "disagree": 0}, "on_each_pair's_order": {"agree": 8, "disagree": 0, "too_close_to_tell": 2}, "mean_difference": 0.13, "mean_absolute_difference_as_percent_of_the_mean_size": 1.5, "mean_absolute_difference_in_changes_between_members_as_percent_of_their_mean_size": 26.5}, "B2GP-PLYP-D3(BJ) against ωB97M-V": {"on_each_member's_sign": {"agree": 5, "disagree": 0}, "on_each_pair's_order": {"agree": 9, "disagree": 0, "too_close_to_tell": 1}, "mean_difference": 0.118, "mean_absolute_difference_as_percent_of_the_mean_size": 1.2, "mean_absolute_difference_in_changes_between_members_as_percent_of_their_mean_size": 14.8}, "CCSD(T) against ωB97M-V": {"on_each_member's_sign": {"agree": 5, "disagree": 0}, "on_each_pair's_order": {"agree": 9, "disagree": 0, "too_close_to_tell": 1}, "mean_difference": 0.018, "mean_absolute_difference_as_percent_of_the_mean_size": 1.2, "mean_absolute_difference_in_changes_between_members_as_percent_of_their_mean_size": 19.4}}}, {"quantity": "the threshold at 0 K of dissociative attachment, with the electron on what remains, in eV", "methods_and_checks": ["A threshold is the least energy that an electron has to bring for the parts at rest, with no barrier or resonance calculated, and a negative one means that the step gives out energy. Single points in PySCF, in a triple-zeta basis with diffuse functions (quadruple zeta for CCSD(T)), on ωB97X-D3(BJ) structures, with a shared spin–orbit shift and, unless the value is vertical, zero-point energy. A member may never have been made. Each ion has the lowest form that any start reached. Other isomers weren't searched for, and may lie lower. Thresholds of attachment aren't checked against measurements."], "members": [{"member": "e⁻ + NbI → Nb⁻ + I", "note": "The spin–orbit shift, which is only rough for a transition metal's ions, is 0.25 eV for this value. One determinant may give only part of the spin–orbit lowering of the free Nb⁻, so thresholds that produce it may be too high.", "ωB97M-V": 2.4, "PBE0-D3(BJ)": 2.68, "r²SCAN-D4": 2.7, "B2GP-PLYP-D3(BJ)": 2.67, "CCSD(T)": 2.31}, {"member": "e⁻ + NbI2 → NbI⁻ + I", "note": "The quartet of NbI⁻ lies too close to its sextet to be sure of its spin.", "ωB97M-V": 2.12, "PBE0-D3(BJ)": 2.14, "r²SCAN-D4": 2.1, "B2GP-PLYP-D3(BJ)": 2.48, "CCSD(T)": 2.29}, {"member": "e⁻ + NbI3 → NbI2⁻ + I", "note": "The spin–orbit shift, which is only rough for a transition metal's ions, is 0.32 eV for this value.", "ωB97M-V": 0.79, "PBE0-D3(BJ)": 0.95, "r²SCAN-D4": 1.03, "B2GP-PLYP-D3(BJ)": 1.2, "CCSD(T)": 0.96}, {"member": "e⁻ + NbI4 → NbI3⁻ + I", "note": "ωB97M-V is 0.37 eV from CCSD(T) for this value, so the main value is unsure. CCSD(T) is unsure, since its triples move it by 0.64 eV for this value.", "ωB97M-V": -0.11, "PBE0-D3(BJ)": 0.32, "r²SCAN-D4": 0.45, "B2GP-PLYP-D3(BJ)": 0.74, "CCSD(T)": 0.27}, {"member": "e⁻ + NbI5 → NbI4⁻ + I", "note": "ωB97M-V is 0.51 eV from CCSD(T) for this value, so the main value is unsure. CCSD(T) is unsure, since its triples move it by 0.89 eV for this value.", "ωB97M-V": -2.17, "PBE0-D3(BJ)": -1.53, "r²SCAN-D4": -1.41, "B2GP-PLYP-D3(BJ)": -0.98, "CCSD(T)": -1.66}], "agreement": {"margin": 0.05, "all methods": {"on_each_member's_sign": {"agree": 4, "disagree": 1}, "on_each_pair's_order": {"agree": 9, "disagree": 0, "too_close_to_tell": 1}}, "PBE0-D3(BJ) against ωB97M-V": {"on_each_member's_sign": {"agree": 4, "disagree": 1}, "on_each_pair's_order": {"agree": 10, "disagree": 0}, "mean_difference": 0.306, "mean_absolute_difference_as_percent_of_the_mean_size": 20.2, "mean_absolute_difference_in_changes_between_members_as_percent_of_their_mean_size": 13.3}, "r²SCAN-D4 against ωB97M-V": {"on_each_member's_sign": {"agree": 4, "disagree": 1}, "on_each_pair's_order": {"agree": 10, "disagree": 0}, "mean_difference": 0.368, "mean_absolute_difference_as_percent_of_the_mean_size": 24.8, "mean_absolute_difference_in_changes_between_members_as_percent_of_their_mean_size": 16.5}, "B2GP-PLYP-D3(BJ) against ωB97M-V": {"on_each_member's_sign": {"agree": 4, "disagree": 1}, "on_each_pair's_order": {"agree": 10, "disagree": 0}, "mean_difference": 0.616, "mean_absolute_difference_as_percent_of_the_mean_size": 40.6, "mean_absolute_difference_in_changes_between_members_as_percent_of_their_mean_size": 20.5}, "CCSD(T) against ωB97M-V": {"on_each_member's_sign": {"agree": 4, "disagree": 1}, "on_each_pair's_order": {"agree": 9, "disagree": 0, "too_close_to_tell": 1}, "mean_difference": 0.228, "mean_absolute_difference_as_percent_of_the_mean_size": 17.4, "mean_absolute_difference_in_changes_between_members_as_percent_of_their_mean_size": 12.4}}}]}